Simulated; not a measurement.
{"series": "W through openings in monolayer 1H-WSe₂", "what_changes": "the opening", "about": "These values are gathered from the members' own records, and the series may have further members that aren't given here. A pair of members is compared in the methods that have both. The methods disagree on it if two put it in opposite orders, each by more than any stated margin, and it's otherwise too close to tell if one is within that margin. Signs are counted likewise. A percentage is null where the mean size is within the margin. Agreement between methods doesn't show that they're right.", "quantities": [{"quantity": "the barrier for one neutral atom to pass through, from where it lands on the upper face (0 where it falls into the opening; a low one can hide a deep trap, as it leaves out the energy to get away), in eV", "methods_and_checks": ["Plane-wave PAW DFT in our DFT code, on a neutral, free-standing sheet. r²SCAN+rVV10 (in TaS₂ and NbS₂, rev-vdW-DF2) relaxed the minima and paths, which the learned potential PET-MAD-S 1.6 proposed, and the other functionals are single points at its structures. The barriers are unchecked, as we found no measured one for a metal's passage through a known opening. Against related measurements, mostly on supported sheets or bulk crystals, r²SCAN+rVV10 missed two of our marks. Taking a top under the free atom's energy plus 0.3 eV as passable, it gave 4 of 5 reported outcomes (3 of them inferred with DFT's help), but not the only one that was blocked, Au at bilayer silica. For K on graphene it gave a binding 46% (0.46 eV) stronger, and a height just over 7% lower, than those on graphite, against marks of 25% and 7%. It met our marks on 6 bond lengths in graphene's holes (1.2% off on average; 4 are EXAFS fits of N-doped carbon powders) and on adatoms' sites and magnetism (5 of 6 right, but not Co's site). The search can miss a lower path or minimum. A second one, with other random starts and twice the effort, moved 5 of 58 random cases' barriers by over 0.1 eV: one down by 0.4 eV (53%), and four up by 8 to 14%. Another learned potential led DFT to a barrier over 0.1 eV lower in 2 of 27 (by 4 to 5%), and to such a deeper minimum in 1 of 28 (by 7% of its binding). Cells about twice as large moved 10 barriers by 0.05 eV on average (1.5% of their mean, but 45% of the smallest), and their binding energies by up to 7%, though the cases that depend most on the k-mesh weren't among them. In 4 cases VASP, on the same structures, differed by up to 0.02 eV in the barrier (at most 8%) and up to 0.13 eV in the binding energy (29% of that one)."], "members": [{"member": "O in place of one Se of the upper face", "note": "A trap lies on the path, out of which the atom has to climb about 3.2 eV in r²SCAN+rVV10, more than the barrier from above. On the way from below the atom meets a trap, out of which it has to climb about 2.5 eV in r²SCAN+rVV10, more than the barrier from that side. A negative barrier means that those single points put the top's structure under the landing's, so that they show no barrier at that structure. In r²SCAN+rVV10 the cell's moment is 0 μB at the upper landing and 4 at the top, so the barrier assumes that the spin changes freely on the way. The top is a crossing of two electronic states, and not a smooth saddle. Other functionals would put that crossing elsewhere, so their single points there are probably too low.", "r²SCAN+rVV10": 1.42, "HSE06+rVV10": 1.42, "rev-vdW-DF2": 1.65, "RPBE": 1.23}, {"member": "no defect", "note": "A trap lies on the path, out of which the atom has to climb about 3.5 eV in r²SCAN+rVV10, more than the barrier from above. In r²SCAN+rVV10 the cell's moment is 6 μB at the upper landing and 2 at the top, so the barrier assumes that the spin changes freely on the way.", "r²SCAN+rVV10": 0.46, "HSE06+rVV10": 0.53, "rev-vdW-DF2": 0.01, "RPBE": 0.36}, {"member": "one Se vacancy in the upper face", "note": "On the way from below the atom meets a trap, out of which it has to climb about 1.0 eV in r²SCAN+rVV10, more than the barrier from that side. In r²SCAN+rVV10 the cell's moment is 2 μB at the upper landing and 4 at the top, so the barrier assumes that the spin changes freely on the way.", "r²SCAN+rVV10": 3.88, "HSE06+rVV10": 4.0, "rev-vdW-DF2": 3.9, "RPBE": 3.64}, {"member": "one W vacancy", "note": "From above the atom relaxes as far as it does from below, so no barrier was found on the way in. What holds it back is the depth of its minimum. In r²SCAN+rVV10 the opening holds the atom 12.7 eV more tightly than the perfect sheet does, so getting away costs more than passing.", "r²SCAN+rVV10": 0.0}, {"member": "two Se vacancies, one in each face and as close as they can be", "note": "In r²SCAN+rVV10 the cell's moment is 0 μB at the upper landing and 2 at the top, so the barrier assumes that the spin changes freely on the way. In r²SCAN+rVV10 the opening holds the atom 3.8 eV more tightly than the perfect sheet does, so getting away costs more than passing.", "r²SCAN+rVV10": 1.85, "HSE06+rVV10": 1.73, "rev-vdW-DF2": 2.06, "RPBE": 2.12}, {"member": "two neighbouring Se vacancies in the upper face", "note": "On the way from below the atom meets a trap, out of which it has to climb about 1.6 eV in r²SCAN+rVV10, more than the barrier from that side. A negative barrier means that those single points put the top's structure under the landing's, so that they show no barrier at that structure. In r²SCAN+rVV10 the opening holds the atom 4.5 eV more tightly than the perfect sheet does, so getting away costs more than passing.", "r²SCAN+rVV10": 1.69, "rev-vdW-DF2": 1.74, "RPBE": 1.9}, {"member": "a vacancy of one W and three of its Se neighbours (cut from the upper face)", "note": "A trap lies on the path, out of which the atom has to climb about 1.4 eV in r²SCAN+rVV10, more than the barrier from above. On the way from below the atom meets a trap, out of which it has to climb about 0.5 eV in r²SCAN+rVV10, more than the barrier from that side. In r²SCAN+rVV10 the opening holds the atom 7.5 eV more tightly than the perfect sheet does, so getting away costs more than passing.", "r²SCAN+rVV10": 0.89, "HSE06+rVV10": 1.02, "rev-vdW-DF2": 0.78, "RPBE": 0.75}, {"member": "two neighbouring empty Se columns", "note": "In r²SCAN+rVV10 the opening holds the atom 5.0 eV more tightly than the perfect sheet does, so getting away costs more than passing.", "r²SCAN+rVV10": 1.13, "HSE06+rVV10": 1.07, "rev-vdW-DF2": 1.11, "RPBE": 1.25}, {"member": "a vacancy of one W and all its six Se neighbours", "note": "In r²SCAN+rVV10 the opening holds the atom 7.4 eV more tightly than the perfect sheet does, so getting away costs more than passing. ", "r²SCAN+rVV10": 0.9, "HSE06+rVV10": 0.69, "rev-vdW-DF2": 0.85, "RPBE": 0.95}]}, {"quantity": "the atom's binding energy in the deepest minimum that was found at the opening with the sheet's atoms in their places, from the free atom (positive where it binds), in eV", "methods_and_checks": ["Plane-wave PAW DFT in our DFT code, on a neutral, free-standing sheet. r²SCAN+rVV10 (in TaS₂ and NbS₂, rev-vdW-DF2) relaxed the minima and paths, which the learned potential PET-MAD-S 1.6 proposed, and the other functionals are single points at its structures. The barriers are unchecked, as we found no measured one for a metal's passage through a known opening. Against related measurements, mostly on supported sheets or bulk crystals, r²SCAN+rVV10 missed two of our marks. Taking a top under the free atom's energy plus 0.3 eV as passable, it gave 4 of 5 reported outcomes (3 of them inferred with DFT's help), but not the only one that was blocked, Au at bilayer silica. For K on graphene it gave a binding 46% (0.46 eV) stronger, and a height just over 7% lower, than those on graphite, against marks of 25% and 7%. It met our marks on 6 bond lengths in graphene's holes (1.2% off on average; 4 are EXAFS fits of N-doped carbon powders) and on adatoms' sites and magnetism (5 of 6 right, but not Co's site). The search can miss a lower path or minimum. A second one, with other random starts and twice the effort, moved 5 of 58 random cases' barriers by over 0.1 eV: one down by 0.4 eV (53%), and four up by 8 to 14%. Another learned potential led DFT to a barrier over 0.1 eV lower in 2 of 27 (by 4 to 5%), and to such a deeper minimum in 1 of 28 (by 7% of its binding). Cells about twice as large moved 10 barriers by 0.05 eV on average (1.5% of their mean, but 45% of the smallest), and their binding energies by up to 7%, though the cases that depend most on the k-mesh weren't among them. In 4 cases VASP, on the same structures, differed by up to 0.02 eV in the barrier (at most 8%) and up to 0.13 eV in the binding energy (29% of that one)."], "members": [{"member": "O in place of one Se of the upper face", "note": "In r²SCAN+rVV10 a minimum with an atom of the sheet out of its place lies 1.48 eV deeper. The top is a crossing of two electronic states, and not a smooth saddle. Other functionals would put that crossing elsewhere, so their single points there are probably too low.", "r²SCAN+rVV10": 3.32, "HSE06+rVV10": 3.34, "rev-vdW-DF2": 3.85, "RPBE": 2.59}, {"member": "no defect", "note": "In r²SCAN+rVV10 a minimum with an atom of the sheet out of its place lies 1.44 eV deeper. In its deepest minimum the guest has opened a bond of the sheet, and pushed one W 1.5 Å from its site. That minimum still counts, as each atom keeps at least half of its bonds.", "r²SCAN+rVV10": 2.71, "HSE06+rVV10": 3.17, "rev-vdW-DF2": 3.07, "RPBE": 1.65}, {"member": "one Se vacancy in the upper face", "r²SCAN+rVV10": 4.79, "HSE06+rVV10": 4.94, "rev-vdW-DF2": 5.2, "RPBE": 4.0}, {"member": "one W vacancy", "r²SCAN+rVV10": 13.92, "HSE06+rVV10": 14.68, "rev-vdW-DF2": 14.0, "RPBE": 12.79}, {"member": "two Se vacancies, one in each face and as close as they can be", "r²SCAN+rVV10": 5.01, "HSE06+rVV10": 5.21, "rev-vdW-DF2": 5.54, "RPBE": 4.26}, {"member": "two neighbouring Se vacancies in the upper face", "r²SCAN+rVV10": 5.68, "HSE06+rVV10": 5.75, "rev-vdW-DF2": 6.21, "RPBE": 4.96}, {"member": "a vacancy of one W and three of its Se neighbours (cut from the upper face)", "r²SCAN+rVV10": 8.65, "HSE06+rVV10": 8.8, "rev-vdW-DF2": 9.19, "RPBE": 8.25}, {"member": "two neighbouring empty Se columns", "r²SCAN+rVV10": 6.23, "HSE06+rVV10": 6.41, "rev-vdW-DF2": 6.66, "RPBE": 5.38}, {"member": "a vacancy of one W and all its six Se neighbours", "r²SCAN+rVV10": 8.62, "HSE06+rVV10": 8.26, "rev-vdW-DF2": 9.1, "RPBE": 8.37}], "agreement": {"margin": 0.1, "all methods": {"on_each_member's_sign": {"agree": 9, "disagree": 0}, "on_each_pair's_order": {"agree": 35, "disagree": 1}}, "HSE06+rVV10 against r²SCAN+rVV10": {"on_each_member's_sign": {"agree": 9, "disagree": 0}, "on_each_pair's_order": {"agree": 35, "disagree": 0, "too_close_to_tell": 1}, "mean_difference": 0.181, "mean_absolute_difference_as_percent_of_the_mean_size": 4.0, "mean_absolute_difference_in_changes_between_members_as_percent_of_their_mean_size": 8.7}, "rev-vdW-DF2 against r²SCAN+rVV10": {"on_each_member's_sign": {"agree": 9, "disagree": 0}, "on_each_pair's_order": {"agree": 35, "disagree": 0, "too_close_to_tell": 1}, "mean_difference": 0.432, "mean_absolute_difference_as_percent_of_the_mean_size": 6.6, "mean_absolute_difference_in_changes_between_members_as_percent_of_their_mean_size": 3.9}, "RPBE against r²SCAN+rVV10": {"on_each_member's_sign": {"agree": 9, "disagree": 0}, "on_each_pair's_order": {"agree": 35, "disagree": 0, "too_close_to_tell": 1}, "mean_difference": -0.742, "mean_absolute_difference_as_percent_of_the_mean_size": 11.3, "mean_absolute_difference_in_changes_between_members_as_percent_of_their_mean_size": 8.3}}}]}